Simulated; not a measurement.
{"formula": "YbSnI4", "space_group": "P2/m", "property": "refractive index and optical absorption", "method": {"name": "r²SCAN with spin–orbit coupling, by independent particles, with the shift that would give HSE06's gap without the coupling, and without excitons, local fields or phonons", "program": "dft", "known_error": "We have no test on compounds of ytterbium, and in our tests on 54 other crystals with direct gaps over 1.2 eV, it missed the refractive index measured below the gap by 3% on average."}, "notes": ["Each transition is smeared by 0.1 eV, which limits how well an onset is placed.", "HSE06 puts ytterbium's filled 4f levels too high, so a gap that starts from them is too narrow, and far too narrow with the coupling.", "The remaining notes are on the crystal's structure and ground state.", "r²SCAN binds trivalent Yb too weakly, by about 0.6 eV for each Yb atom beyond its usual error, and divalent YbCl₂ by 0.4, in our tests against measurement.", "r²SCAN puts ytterbium's filled 4f states too high, so the real gap may be much wider than r²SCAN's.", "The ground state's two gaps alone don't show whether spin–orbit coupling has inverted the bands.", "With spin–orbit coupling a gap in r²SCAN+rVV10 is usually too narrow, unless the bands are inverted, so it needn't be nearer the real one than the gap without."], "caution": "Some of these results are doubtful; see the notes after them.", "values": {"refractive_index_at_long_wavelengths": 2.25, "electronic_permittivity": 5.08, "refractive_index_at_589_nm": 2.71, "refractive_index_at_589_nm_by_polarisation": {"perpendicular to the bc plane": 2.3, "along b": 2.89, "along c": 2.91}, "birefringence_at_long_wavelengths": 0.184, "birefringence_at_589_nm": 0.617, "abbe_number": null, "onset_of_direct_absorption_at_1_per_μm_eV": 2.04, "onset_above_band_gap_eV": 0.01, "onset_of_direct_absorption_at_10_per_μm_eV": 2.21, "direct_absorption_at_589_nm_per_μm": 3.3, "efficiency_of_an_ideal_solar_cell_0.5_μm_thick_by_direct_absorption_percent": 21.6}, "structure": {"cell": {"a": 6.968, "b": 4.436, "c": 7.77, "beta": 90.44}, "sites": [["Yb", "1a", 0, 0, 0], ["Sn", "1f", 0, 0.5, 0.5], ["I", "2m", 0.2616, 0, 0.3255], ["I", "2n", 0.2566, 0.5, 0.8407]], "relaxed_in": "r²SCAN+rVV10", "starting_structure": "a calculated one from the Open Quantum Materials Database"}, "ground_state": {"method": "r²SCAN+rVV10", "program": "dft", "energy_above_hull_meV_per_atom": 0, "magnetic_order": "none"}, "notes_on_the_results": {"notes": ["The shift to HSE06's gap, of 1.85 eV, is probably set by d or f levels. It would then be false for the other transitions, and this spectrum far from the real one.", "Every transition is moved up by 1.85 eV, which without the coupling would make the least direct gap 2.42 eV, as in HSE06. The coupling narrows r²SCAN's least direct gap by 0.39 eV, to 0.18 eV, which the shift makes 2.03 eV. It narrows r²SCAN's band gap by 0.39 eV, and the same change turns the 2.42 eV in HSE06 into 2.03 eV.", "The absorption at 589 nm is rough: near that height above the edge, a sum on this k-mesh without the coupling is up to 80% off the converged absorption. The absorption that is given below without the coupling is the converged one.", "The polarisations' onsets lie close together: their spread, from where one reaches 1 per μm to where all do, is 0.03 eV.", "Up to 9 eV, the mean ε₂, smoothed by 0.1 eV, has peaks of 2.1 at 2.3 eV and 8.6 at 6.6 eV.", "Light of 589 nm lies above the direct gap, so the index there is the real part of a complex one, which we haven't tested and which can change fast with the wavelength. The mean index doesn't rise from 656 nm to 486, where it is 2.48 and 2.29, so it has no Abbe number.", "Sunlight (AM1.5G) offers 14.0 mA/cm² above the band gap of 2.03 eV, of which a film 500 nm thick on a mirror, with no reflection at its front, absorbs 13.6. With only the radiative loss of a perfect absorber with that gap, a film's efficiency would be 21.6%. That is as uncertain as the absorption near the edge.", "Without the coupling, by the same functional and shift, absorption would reach 1 per μm at 2.53 eV, which is 0.11 eV above its band gap of 2.42 eV; the spread between polarisations would be 0.09 eV; the index at 589 nm would be 2.30; a film's efficiency would be 11.7%.", "Local fields would lower the index and the absorption most for light polarised perpendicular to its layers. In our tests on four layered semiconductors, that index less the one within the layers was 0.2 to 0.6 too high, so a large birefringence may be half the real one, and a small one many times too small or of the wrong sign. The shift exceeds the unshifted direct gap with the coupling, so the strength of the absorption near the edge is uncertain. r²SCAN misplaces the f levels of Yb, so the transitions from or to them are unreliable.", "HSE06's own gap with the coupling is 1.76 eV, where this spectrum takes 2.03."]}, "run_times": {"this_property": ["r²SCAN single point, 2 runs (6 atoms): 14 s (48 k-points) and 29 s (168 k-points) on 4 vCPUs (Intel Xeon).", "r²SCAN single point with band energies (6 atoms, 90 k-points, bands at 164 k-points): 10 s on 16 vCPUs (Intel Xeon).", "r²SCAN single point with band energies (6 atoms, 90 k-points, bands at 31 k-points): 24 s on 4 vCPUs (Intel Xeon).", "HSE06 single point with band energies (6 atoms, 72 k-points, bands at 7 k-points): 3.3 min on 16 vCPUs (Intel Xeon).", "r²SCAN+SOC single point with band energies (6 atoms, 60 k-points, with a search for the band edges over many further k-points): 14 s on 16 vCPUs (Intel Xeon).", "r²SCAN+SOC ground state and band symmetries (6 atoms, 96 k-points): 96 s on 16 vCPUs (Intel Xeon).", "r²SCAN+SOC single point with independent-particle optics (6 atoms, 200 k-points, 1,600-point k-mesh for the optics, 92 empty bands): 58 min on 16 vCPUs (Intel Xeon).", "r²SCAN single point with independent-particle optics (6 atoms, 200 k-points, 1,600-point k-mesh for the optics, 99 bands): 84 s on 16 vCPUs (Intel Xeon).", "r²SCAN single point with independent-particle optics (6 atoms, 144 k-points, 72-point k-mesh for the optics, 99 bands, k·p interpolation between the k-points): 86 s on 4 vCPUs (Intel Xeon).", "Together these used 18 vCPU-hours."]}}